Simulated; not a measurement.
{"fragment": "flake-C13", "formula": "C13", "abbreviations": {"flake-C13": "three fused rings of six bare carbon atoms, around one that they share, C13"}, "face": "Ir(211)", "about": "Part of a survey of atoms and small clusters of C, B, Si and P, some with N or O, which a precursor or co-reactant might leave in the thermal atomic layer deposition of Ir on itself. The slab was cut from the crystal at rev-vdW-DF2's lattice (a = 3.859 Å), and is 8.5 Å thick, with its lowest 50% of atoms held. It has (111) terraces three atoms wide, between (100) steps. In rev-vdW-DF2's tests of this slab with Cl, CO and an adatom, a finer k-mesh than the energies' moved an energy of adsorption by up to 0.008 eV (0.4%), a wider cell (where the site was the same) by 0.009 eV (0.5%), and more held layers by 0.02 eV (1.2%), where the percentages are of those energies' mean size.", "method": "Plane-wave PAW DFT. rev-vdW-DF2 made the structures and vibrations, from starts that learned potentials proposed, and r²SCAN+rVV10, optB88-vdW and RPBE are single points on those structures. optB88-vdW is close kin to rev-vdW-DF2, so their agreement shows little, and RPBE has no dispersion, so it binds large fragments too weakly. A star marks what is adsorbed. Each fragment is alone in its cell on a clean face, where a film that grows is crowded and rough. Energies are electronic, with no zero-point energy unless they say so. The slab is Ir120, with its lowest 60 atoms held, in a cell of 1.82 nm² by 22.5 Å, with a dipole correction. Its k-mesh is 2×2 shifted for structures and 2×2 shifted for energies, which are extrapolated from a Gaussian smearing of 0.2 eV. Each energy had a search for lower electronic states. rev-vdW-DF2's also tested for a magnet, and the other methods have spin only where it found one. Free molecules and solids were relaxed in rev-vdW-DF2 too, in cells and meshes of their own, and each method has one cutoff for them and the slab. Atoms count as bonded within 1.22 times the sum of their covalent radii plus 0.1 Å, and hollows of different stacking aren't told apart. Wavenumbers are with the slab held still, so by the reduced mass the stretch of a bond to one of its atoms is too low, by up to about half where that atom is much the lighter.", "search": "The learned potential PET-MAD relaxed 112 starts, which were made by docking it at random sites. It then tried 96 changes to the lowest. Another learned potential relaxed 144 more starts. DFT relaxed 4 of the proposed structures.", "known_errors": ["Against 9 binding energies of H, O and small molecules on Ru, Rh and Ir, derived from measurements, the mean absolute error was 0.33 eV (29% of the mean size) in rev-vdW-DF2, 0.49 (43%) in r²SCAN+rVV10, 0.33 (29%) in optB88-vdW and 0.29 (25%) in RPBE. In rev-vdW-DF2, all of them were too strong. RPBE's error is mostly that of NH₃ and two alkanes, which it binds too weakly or not at all. In rev-vdW-DF2, 7 differences between them of over 0.2 eV (0.61 on average) were 25% off, and 100% had the right sign. So rev-vdW-DF2 missed our pass mark (0.2 eV and 25%, with differences under 50% off and 85% right in sign). Trends between faces are barely tested. No measured case had a halogen, a precursor or a large ligand, or was on Mo or a compound.", "No measured case had B, Si, P, a bare cluster or a C–C scission, and the error in an energy of formation grows with each atom.", "A random 75 early fragments were searched again, about three times as hard and from another seed. In rev-vdW-DF2 that found a state over 0.1 eV lower (3% of a mean formation energy) in 6 of them, by at most 0.8 eV. The larger ones among them had had about 50 to 65 starts on PET-MAD, where later ones have 112."], "first_starts_that_became_something_else_on_PET-MAD": {"[C][C][C]1[C][C][C][C]2[C][C][C][C]([C])[C]12*": 2, "[C]1[C][C]2[C][C][C][C]3[C][C][C]([C]1)[C]23* + C*": 1, "[C][C]1[C][C][C]2[C][C]3[C][C][C][C][C]3[C]12*": 1, "[C]1[C][C]2[C][C][C]3[C]4[C][C][C]3[C]2[C]4[C]1*": 1, "others": 7}, "formation_energy_eV": {"reaction": "13 CH4(g) → flake-C13* + 26 H2(g)", "rev-vdW-DF2": 20.28, "r²SCAN+rVV10": 22.41, "optB88-vdW": 20.55, "RPBE": 24.57, "range": "4.29 eV, 20% of their mean size (2.13 eV without RPBE)", "signs": "agree"}, "formation_energy_per_atom_eV": {"rev-vdW-DF2": 1.56, "r²SCAN+rVV10": 1.72, "optB88-vdW": 1.58, "RPBE": 1.89}, "in_rev-vdW-DF2": {"bonded": "C to 1 Ir (×6); C to 2 Ir (×4)", "bonds_to_the_slab_Å": {"C1–Ir(s)": [2.01], "C2–Ir(s)": [2.06], "C4–Ir(s)": [2.12, 2.35], "C5–Ir(s)": [2.06, 2.19], "C6–Ir(s)": [2.07, 2.4], "C8–Ir(s)": [1.99], "C9–Ir(s)": [2.05], "C10–Ir(s)": [2.21, 2.23], "C11–Ir(s)": [2.43], "C12–Ir(s)": [1.99]}, "own_bonds_Å": {"C1–C2": 1.36, "C2–C3": 1.41, "C3–C4": 1.47, "C4–C5": 1.43, "C5–C6": 1.44, "C6–C7": 1.46, "C7–C8": 1.43, "C8–C9": 1.39, "C9–C10": 1.41, "C10–C11": 1.48, "C1–C12": 1.38, "C11–C12": 1.43, "C3–C13": 1.48, "C7–C13": 1.44, "C11–C13": 1.48}, "bader_charge_e": -1.43, "bader_charges_e": {"C1": -0.15, "C2": -0.14, "C3": 0.04, "C4": -0.17, "C5": -0.21, "C6": -0.18, "C7": 0.02, "C8": -0.16, "C9": -0.13, "C10": -0.23, "C11": 0.01, "C12": -0.13, "C13": -0.0}, "work_function_eV": {"clean": 5.53, "with_it": 5.48}, "d_band_centre_of_the_bonded_atoms_when_clean_eV": -2.07, "largest_move_of_a_slab_atom_Å": 0.31, "wavenumbers_cm-1": "140 192 252 261 297 329 354 368 399 430 471 488 510 522 535 548 581 607 627 628 691 713 743 786 820 931 987 1055 1069 1118 1127 1150 1206 1250 1255 1298 1337 1350 1459", "poses_and_their_eV_above_it_on_the_structures_mesh": [["C to 1 Ir (×6); C to 2 Ir (×4)", 0.0], ["C to 1 Ir (×3); C to 2 Ir (×8)", 0.1], ["C to 2 Ir (×2); C to 1 Ir (×7)", 0.12], ["C to 2 Ir (×6); C to 1 Ir (×4)", 0.44]], "structure_Å": "C1 0.00 0.00 1.92; C2 1.00 0.87 1.63; C3 2.38 0.58 1.71; C4 3.42 1.42 1.10; C5 4.78 0.98 1.23; C6 5.08 -0.42 1.39; C7 3.99 -1.33 1.71; C8 4.03 -2.58 1.02; C9 2.92 -3.34 0.68; C10 1.66 -3.09 1.25; C11 1.57 -1.81 2.00; C12 0.21 -1.36 2.00; C13 2.67 -0.83 2.02; Ir(s) -0.41 0.83 0.13; Ir(s) 3.57 2.86 -0.45; Ir(s) 4.24 0.24 -0.76; Ir(s) 6.10 2.03 0.06; Ir(s) 6.66 -0.73 0.09; Ir(s) 4.92 -2.51 -0.75; Ir(s) 2.94 -4.25 -1.16; Ir(s) 0.01 -2.06 0.15; Ir(s) 0.61 -4.68 0.13"}, "run_times": ["a search for a fragment's poses with the learned potential PET-MAD (133 atoms): 968 s on 16 vCPUs (AMD EPYC).", "relaxations with a learned potential, and not DFT (133 atoms): 17 s on one shared H100.", "rev-vdW-DF2 relaxation of a slab, 5 runs (120 to 133 atoms): 117 to 659 s each on 16 vCPUs (AMD EPYC, Intel Xeon).", "rev-vdW-DF2 single point on a slab, with a search for lower electronic states, 4 runs (120 to 133 atoms): 261 to 704 s each on 16 vCPUs (AMD EPYC, Intel Xeon).", "r²SCAN+rVV10 single point on a slab, with a search for lower electronic states, 2 runs (120 to 133 atoms): 212 to 217 s each on 16 vCPUs (AMD EPYC).", "optB88-vdW single point on a slab, with a search for lower electronic states, 2 runs (120 to 133 atoms): 76 to 136 s each on 16 vCPUs (AMD EPYC, Intel Xeon).", "RPBE single point on a slab, with a search for lower electronic states, 2 runs (120 to 133 atoms): 65 to 239 s each on 16 vCPUs (AMD EPYC, Intel Xeon).", "rev-vdW-DF2 force constants of an adsorbate by finite differences in the DFT code, 3 runs (133 atoms): 1,067 to 1,926 s each on 16 vCPUs (Intel Xeon)."]}